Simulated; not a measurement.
{"formula": "Ba2MgWO6", "space_group": "Fm-3m", "property": "large polarons", "method": {"name": "r²SCAN, by Fröhlich's model and Feynman's solution of it, from the band masses, the Born charges and the vibrations at Γ", "program": "dft", "known_error": "In our tests on six simple semiconductors and halides, the electrons' coupling lay within 20% of the value that follows from measurements in five (listed by Devreese, arXiv:cond-mat/0004497) and was half of it in CuCl (whose measured phonon we took from memory), and holes, edges of d or f bands and compounds of Pb, Bi or Po weren't tested."}, "notes": ["Spin–orbit coupling is left out. Where the edge is made of the p, d or f levels of W, it can change a mass severalfold, and the other values change with the mass.", "Masses are in electron masses, at the polar phonons' energy from each band edge, and α is the Fröhlich coupling. The model leaves out short-range forces, which can trap a carrier whatever its α.", "The remaining notes are on the crystal's structure and ground state.", "In a wide-gap oxide of Ti, V, Nb, Ta, Mo or W, the gap in r²SCAN is typically 0 to 15% below the measured edge of absorption, by our tests."], "caution": "Some of these results are doubtful; see the notes after them.", "values": {"electron_frohlich_coupling": 3.09, "electron_polaron_binding_meV": 219, "electron_polaron_mass_m_e": 2.5, "hole_frohlich_coupling": 4.17, "hole_polaron_binding_meV": 300, "hole_polaron_mass_m_e": 6.4, "mean_longitudinal_polar_phonon_meV": 68}, "structure": {"cell": {"a": 8.113}, "sites": [["Ba", "8c", 0.25, 0.25, 0.25], ["Mg", "4a", 0, 0, 0], ["W", "4b", 0.5, 0.5, 0.5], ["O", "24e", 0.262, 0, 0]], "relaxed_in": "r²SCAN", "starting_structure": "a measured one from the Crystallography Open Database"}, "ground_state": {"method": "r²SCAN", "program": "dft", "energy_above_hull_meV_per_atom": 0, "magnetic_order": "none"}, "notes_on_the_results": {"notes": ["ε∞ is 4.22 and ε₀ is 20.7, and 1/ε∞ − 1/ε₀, as a mean over directions, is 0.188. The longitudinal polar modes that screen most lie between 58 and 87 meV.", "Electrons, at X: the conductivity mass is 1.2, and α uses ⟨√m⟩² = 1.3. Summed over the polar modes, α is 3.09, and with a mean phonon of 68 meV the length √(ħ/2mω) is 6.6 Å. The polaron is bound by 219 meV, and its mass is 2.5. With the band's anisotropy, the coupling is taken to add to the polaron's mass as α = 3.47 would in a round band. By direction and band, the masses run from about 0.86 to 3.5 or more, so one mass stands for them only roughly.", "Holes, at Γ: the conductivity mass is 2.1, and α uses ⟨√m⟩² = 2.4, over 3 bands. Summed over the polar modes, α is 4.17, and with a mean phonon of 68 meV the length √(ħ/2mω) is 4.9 Å. The polaron is bound by 300 meV, and its mass is 6.4. The bands' mixing, which is left out, would make the polaron heavier. By direction and band, the masses run from about 1.3 to 16 or more, so one mass stands for them only roughly. So heavy a carrier, with so short a length, may really be a small polaron, which this model doesn't describe."]}, "run_times": {"this_property": ["r²SCAN DFPT Γ-point phonons, permittivity and Born charges with their ground state (10 atoms, 4×4×4 k-mesh, 4×4×4 k-mesh for the density and further k-points of its own for the field's response): 27 s on 4 vCPUs (AMD EPYC).", "r²SCAN single point with band energies, 2 runs (10 atoms, 4×4×4 k-mesh): 9 s (bands at 49 k-points) and 10 s (bands at 56 k-points) on 4 vCPUs (AMD EPYC).", "Together these used 3.1 vCPU-minutes."]}}